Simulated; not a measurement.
{"formula": "HfZr2Ni4Ge4", "space_group": "Immm", "property": "plasma frequency and Fermi velocity", "method": {"name": "r²SCAN", "program": "The DFT code and BoltzTraP2 26.3.1", "known_error": "In our tests on 28 metals, its plasma frequencies missed the measured ones by 13% in the median and were mostly too high, most of all in the magnets Fe and FeSn, at 1.7 and 2.6 times the measured."}, "notes": ["BoltzTraP2 interpolated the bands from 520 irreducible k-points. The sums over the Fermi surface are at 300 K, without spin–orbit coupling. The plasma frequency is Drude's, unscreened. All electrons are taken to have one mean free path λ, which isn't calculated. Correlations that make electrons heavier are left out."], "values": {"plasma_frequency_eV": 2.11, "rms_fermi_velocity_1e5_m_per_s": 2.72, "resistivity_times_mean_free_path_1e-16_ohm_m2": 39.0, "lowest_plasma_frequency_eV": 1.13, "highest_plasma_frequency_eV": 2.66, "resistivity_times_mean_free_path_along_best_axis_1e-16_ohm_m2": 27.8, "resistivity_times_mean_free_path_along_worst_axis_1e-16_ohm_m2": 75.7}, "structure": {"cell": {"a": 3.916, "b": 6.476, "c": 12.91}, "sites": [["Hf", "2a", 0, 0, 0], ["Zr", "4j", 0.5, 0, 0.372], ["Ni", "8l", 0, 0.301, 0.3229], ["Ge", "4h", 0, 0.2015, 0.5], ["Ge", "4i", 0, 0, 0.2128]], "relaxed_in": "r²SCAN", "starting_structure": "a calculated one from the Open Quantum Materials Database"}, "ground_state": {"method": "r²SCAN", "program": "dft", "energy_above_hull_meV_per_atom": 19, "magnetic_order": "none"}, "notes_on_the_results": {"notes": ["The plasma frequency is 2.66 eV along a, 2.23 along b and 1.13 along c, with a root mean square of 2.11. On their own k-mesh, these sums have 0.34 states per eV and atom at the Fermi level.", "The resistivity times λ is 27.8 × 10⁻¹⁶ Ω m² along a, 36.1 along b and 75.7 along c, with a harmonic mean of 39.0."]}, "run_times": {"this_property": ["r²SCAN single point with band energies, 5 runs (11 atoms, 288 k-points): from 8 s (bands at 210 k-points) to 24 s (bands at 320 k-points) on 16 vCPUs (AMD EPYC), summing to 87 s.", "BoltzTraP2, band interpolation and Boltzmann transport, 3 runs (11 atoms, 6 bands): from 2 s (77 irreducible k-points) to 3 s (520 irreducible k-points) on 4 vCPUs (AMD EPYC), summing to 8 s.", "Together these used 24 vCPU-minutes."]}}